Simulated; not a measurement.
{"formula": "Y6BiSb2As3", "space_group": "C2/m", "property": "relaxed structure and formation energy", "method": {"name": "r²SCAN+rVV10", "program": "dft"}, "notes": ["A learned potential took the relaxation's first steps, and DFT finished it. No distortion of lower symmetry was looked for, except any that an order of spins or orbitals brings, so the crystal may be unstable against one.", "The values with spin–orbit coupling rest on a further run, with no atom moved. All the others leave it out.", "The hull is built from a list of measured and predicted phases of these elements, in the same method. Most of those were relaxed by a learned potential and then loosely by DFT, which in a few left the potential's cell as it was.", "In our tests the cohesive energies of 22 transition metals missed by 0.4 eV per atom on average, and a compound carries its elements' errors in proportion.", "Without spin–orbit coupling, which lowers free atoms of Tl, Pb, Bi and Po, the cohesive energy is too high.", "The states at the Fermi level are averaged over about 0.1 eV.", "A label such as Y1 counts that element's sites, in the structure's order.", "Our list of phases has no other structure of this formula, so none was compared."], "values": {"formation_energy_eV_per_atom": -1.55, "energy_above_hull_meV_per_atom": 24, "cohesive_energy_eV_per_atom": 5.16, "band_gap_eV": 0.0, "states_at_fermi_level_per_eV_per_atom": 0.12, "unenhanced_sommerfeld_coefficient_mJ_per_K2_per_mol_of_atoms": 0.29, "density_g_per_cm3": 6.18, "volume_Å3_per_atom": 27.12, "magnetic_order": "none", "formation_energy_with_spin_orbit_eV_per_atom": -1.55, "band_gap_with_spin_orbit_eV": 0.0, "states_at_fermi_level_with_spin_orbit_per_eV_per_atom": 0.13, "dimensions_of_bonding": 3, "is_polar": false, "nearest_neighbours_Å": {"Y–As": 2.91, "Y–Sb": 3.07, "Y–Bi": 3.1}, "neighbours": {"Y1": "3 As (2 at 2.94 and 1 at 2.95 Å) and 3 Sb at 3.07 Å", "Y2": "3 As (1 at 2.91 and 2 at 2.94 Å), 2 Sb at 3.07 Å and 1 Bi at 3.10 Å", "Y3": "3 As (2 at 2.91 and 1 at 2.93 Å), 1 Sb at 3.08 Å and 2 Bi at 3.10 Å", "Bi": "6 Y at 3.10 Å [octahedron, angles 86 to 94°]", "Sb": "6 Y (5 at 3.07 and 1 at 3.08 Å) [octahedron, angles 86 to 94°]", "As1 and As2": "6 Y at 2.91 to 2.95 Å [AsY₆ octahedron, angles 87 to 93°]"}, "lowest_mixture_of_other_formulas": [{"formula": "YAs", "space_group": "Fm-3m", "share_of_atoms": 0.5, "formation_energy_eV_per_atom": -1.831, "structure_is_from": "the Materials Project"}, {"formula": "Y5BiSb4", "space_group": "R-3m", "share_of_atoms": 0.417, "formation_energy_eV_per_atom": -1.352, "structure_is_by_analogy": true}, {"formula": "YBi", "space_group": "Fm-3m", "share_of_atoms": 0.083, "formation_energy_eV_per_atom": -1.141, "structure_is_from": "the Materials Project"}], "energy_above_that_mixture_meV_per_atom": 24}, "structure": {"cell": {"a": 18.581, "b": 4.228, "c": 8.538, "beta": 104.02}, "sites": [["Y", "4i", 0.1634, 0, 0.5924], ["Y", "4i", 0.1719, 0, 0.0747], ["Y", "4i", 0.4961, 0, 0.2632], ["Bi", "2a", 0, 0, 0], ["Sb", "4i", 0.3335, 0, 0.667], ["As", "2c", 0, 0, 0.5], ["As", "4i", 0.3335, 0, 0.1672]], "relaxed_in": "r²SCAN+rVV10", "before_relaxation": {"source": "a calculated one from the Alexandria database", "space_group": "C2/m", "cell": {"a": 18.678, "b": 4.245, "c": 8.588, "beta": 104.12}, "sites": [["Y", "4i", 0.1635, 0, 0.5925], ["Y", "4i", 0.1724, 0, 0.0745], ["Y", "4i", 0.4959, 0, 0.2644], ["Bi", "2a", 0, 0, 0], ["Sb", "4i", 0.3337, 0, 0.6673], ["As", "2c", 0, 0, 0.5], ["As", "4i", 0.3336, 0, 0.1674]]}}, "notes_on_the_results": {"notes": ["Through its 3 As, each Y shares edges with 3 Y, and corners with 9 Y (Y–As–Y 92 to 180°). That count leaves out Bi and Sb.", "The formation energy is relative to hcp Y (ferromagnetic in r²SCAN+rVV10, unlike the real metal; the moments lower that metal by about 40 meV per Y atom), rhombohedral Bi, rhombohedral Sb and grey As.", "No lower state came from starting with parallel spins."], "on_the_method": {"known_error": "On compounds with a large volume per atom in our tests, it missed measured formation enthalpies by 0.06 eV per atom and volumes by 1.7% on average. Its competing phases and elements may have used any of our builds. Put on one zero, their energies agreed within 0.13 meV per atom in nine of ten, but about one magnetic run in fifty ended in another state."}}, "run_times": {"relaxation_and_ground_state": ["The learned potential PET-MAD, first guess at the structure, which DFT may not use (12 atoms): 15 s on 4 vCPUs (AMD EPYC).", "r²SCAN+rVV10 single point (12 atoms, 36 k-points, spin-polarised): 18 s on 4 vCPUs (AMD EPYC).", "r²SCAN+rVV10 single point, 4 runs (12 atoms): from 7 s (108 k-points, light settings) to 14 s (288 k-points) on 16 vCPUs (AMD EPYC), summing to 43 s.", "r²SCAN+rVV10 relaxation (12 atoms, 135 k-points, 5 steps): 20 s on 16 vCPUs (AMD EPYC).", "r²SCAN+rVV10 single point with band energies (12 atoms, 135 k-points, bands at 225 k-points): 21 s on 16 vCPUs (AMD EPYC).", "r²SCAN+rVV10 single point with density of states (12 atoms, 80 k-points, 640-point k-mesh for the density of states): 12 s on 16 vCPUs (AMD EPYC).", "r²SCAN+rVV10+SOC single point with density of states (12 atoms, 80 k-points, 640-point k-mesh for the density of states): 70 s on 16 vCPUs (AMD EPYC).", "Together these used 46 vCPU-minutes."]}}